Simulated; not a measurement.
{"formula": "Cd(OH)Cl", "space_group": "P6_3mc", "property": "Seebeck coefficient against doping and temperature", "of": {"carriers": "holes"}, "method": {"name": "Boltzmann equation at a constant relaxation time, on r²SCAN's bands with spin–orbit coupling and without rVV10", "program": "The DFT code and BoltzTraP2 26.3.1", "known_error": "In our only tests with gaps over 1 eV in r²SCAN, on three oxides and TiCoSb, whose gaps reach 2.2 eV, it fell short of all 14 measured coefficients, typically by a third. Our checks add no k-points between the lines that a note describes, so a value can occasionally be off by several times what they show, above all where many bands cross near an edge, as in a supercell."}, "notes": ["Each mass is that of one parabolic band with as many holes and the same conductivity or Seebeck coefficient.", "The values without an axis are for grains of all orientations side by side.", "While one sign of carrier conducts, the coefficient depends on how the relaxation time changes with energy, and not on its length. The second set of values has scattering in proportion to the density of states, which in doped crystals missed measurements by more, nearly always falling short, and sometimes had the wrong sign.", "Doping only moves the Fermi level in the static crystal's bands, which is crude at 10²¹ per cm³. Phonon drag and polarons are left out, and whether the crystal can be so doped or so heated isn't calculated.", "The remaining notes are on the crystal's structure and ground state.", "The gap in r²SCAN+rVV10 is typically 20 to 30% too narrow, by our tests."], "caution": "Some of these results are doubtful; see the notes after them.", "structure": {"cell": {"a": 3.674, "c": 10.079}, "sites": [["Cd", "2b", "1/3", "2/3", 0], ["O", "2a", 0, 0, 0.0773], ["H", "2a", 0, 0, 0.1735], ["Cl", "2b", "1/3", "2/3", 0.3311]], "relaxed_in": "r²SCAN+rVV10", "starting_structure": "a measured one from the Crystallography Open Database"}, "values": {"net_doping_per_cm3": [1e+18, 1e+19, 1e+20, 1e+21], "seebeck_coefficient_microvolt_per_K": {"300 K": [780, 581, 383, 185], "600 K": [836, 637, 439, 240], "900 K": [868, 669, 471, 273]}, "seebeck_coefficient_with_scattering_by_density_of_states_microvolt_per_K": {"300 K": [745, 546, 349, 162], "600 K": [807, 609, 411, 213], "900 K": [842, 644, 446, 248]}, "seebeck_coefficient_by_axis_microvolt_per_K": {"a": {"300 K": [780, 582, 384, 185], "600 K": [832, 634, 435, 236], "900 K": [862, 664, 465, 266]}, "c": {"300 K": [776, 578, 380, 186], "600 K": [848, 649, 451, 254], "900 K": [886, 688, 490, 292]}}, "conductivity_over_relaxation_time_1e18_per_ohm_m_s": {"300 K": [0.013, 0.13, 1.3, 13], "600 K": [0.011, 0.11, 1.1, 11], "900 K": [0.0096, 0.096, 0.96, 9.3]}, "conductivity_over_relaxation_time_by_axis_1e18_per_ohm_m_s": {"a": {"300 K": [0.015, 0.15, 1.5, 15], "600 K": [0.013, 0.13, 1.3, 13], "900 K": [0.011, 0.11, 1.1, 11]}, "c": {"300 K": [0.008, 0.08, 0.8, 8.1], "600 K": [0.0075, 0.075, 0.75, 7.4], "900 K": [0.0068, 0.068, 0.68, 6.7]}}, "fermi_level_below_the_valence_band_top_eV": {"300 K": [-0.17, -0.11, -0.05, 0.03], "600 K": [-0.39, -0.27, -0.15, -0.02], "900 K": [-0.63, -0.45, -0.27, -0.09]}, "conductivity_mass_in_electron_masses": {"300 K": [2.2, 2.2, 2.2, 2.2], "600 K": [2.5, 2.5, 2.5, 2.5], "900 K": [2.9, 2.9, 2.9, 3.0]}, "seebeck_mass_in_electron_masses": {"300 K": [9.2, 9.2, 9.1, 8.4], "600 K": [7.1, 7.1, 7.0, 6.7], "900 K": [6.0, 6.0, 6.0, 5.9]}, "highest_power_factor_over_relaxation_time_1e10_W_per_m_K2_s": {"300 K": 45, "600 K": 65, "900 K": 69}, "doping_at_that_power_factor_per_cm3": {"300 K": 1e+21, "600 K": 1e+21, "900 K": 1e+21}, "seebeck_coefficient_at_that_power_factor_microvolt_per_K": {"300 K": 185, "600 K": 240, "900 K": 273}, "gap_of_these_bands_eV": 3.15}, "ground_state": {"method": "r²SCAN+rVV10", "program": "dft", "energy_above_hull_meV_per_atom": 0, "magnetic_order": "none"}, "notes_on_the_results": {"notes": ["The bands have a gap of 3.15 eV, against a gap of 3.15 eV without spin–orbit coupling.", "Within 0.3 eV of their top, the valence bands have maxima at Γ (one valley, shared by 2 bands), at A (one valley, 0.09 eV lower) and at H (2 valleys, 0.22 eV lower). Valleys with a barrier of under 15 meV between them count as one. Where two bands cross, the interpolation can make the crossing look like a valley.", "The sums count the calculated bands' states within 1.2 eV of the band edges, with BoltzTraP2's limit on the Fermi function's argument (fd._FD_XMAX) set to 60. For the second set, our script finds the mean squared velocity at each energy in bins of 0.005 meV, on up to eight randomly shifted k-meshes.", "BoltzTraP2 interpolated the bands from 297 k-points that symmetry leaves distinct, and misses further points near the edges by about 1 meV. The crystal's lattice planes lie up to 10.1 Å apart, so each k-point near a band edge was put on a line of 16 across the zone, at right angles to those planes. As a check, the sums were repeated with lines of half as many, and with a Fourier series that is smoother from one line to the next, each time with other random shifts. That changes the given tables of Seebeck coefficients and conductivities by 5% or less, with a coefficient's size taken as at least 86 μV/K and at most 500.", "The highest power factor is sought among the dopings of 10¹⁷ to 10²¹ per cm³ that give the coefficient the carriers' own sign, and leave the Fermi level within 0.5 eV of the gap. At 300, 600 and 900 K it is still rising at one of those limits."]}, "run_times": {"this_property": ["r²SCAN single point, 2 runs (8 atoms): 6 s (108 k-points) and 10 s (400 k-points) on 4 vCPUs (AMD EPYC).", "r²SCAN single point with band energies, 2 runs (8 atoms, 108 k-points): 5 s (bands at 3 k-points) and 9 s (bands at 63 k-points) on 4 vCPUs (AMD EPYC).", "r²SCAN+SOC single point with band energies, 2 runs (8 atoms, 108 k-points): 10 s (bands at 42 k-points) and 13 s (bands at 116 k-points) on 16 vCPUs (AMD EPYC).", "r²SCAN+SOC single point with band energies (8 atoms, 108 k-points, bands at 6 k-points): 10 s on 4 vCPUs (Intel Xeon).", "r²SCAN+SOC single point with band energies (8 atoms, 108 k-points, bands at 167 k-points): 56 s on 4 vCPUs (Intel Xeon).", "BoltzTraP2, band interpolation and Boltzmann transport, 3 runs (8 atoms, 20 bands): from 34 s to 41 s (both of those: 297 irreducible k-points) on 4 vCPUs (AMD EPYC), summing to 1.9 min.", "BoltzTraP2, band interpolation and search for valleys (8 atoms, 20 bands, 136 irreducible k-points): 5 s on 4 vCPUs (Intel Xeon).", "Together these used 20 vCPU-minutes."]}}